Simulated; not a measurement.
{"formula": "Ba6SrZr(BO3)6", "space_group": "R-3", "property": "surface energy and band edges", "of": {"face": "(1 1 -2 0)", "termination": "half a plane of Ba2O2, with Ba at 0.73 Å beneath it as cut"}, "method": {"name": "r²SCAN on a slab, with HSE06 for the band edges that are marked so", "program": "dft", "known_error": "In our tests on ten faces, ionisation energies were on average 0.4 eV off in HSE06 and 0.8 in r²SCAN, and up to 1.1 and 1.7 too low (MgO), and seven faces' affinities 0.3 and 0.4 eV off on average, and up to 0.9 and 1.2; the surface energy is untested."}, "notes": ["The band edges are the crystal's own, and leave out the face's states in the gap.", "The cut leaves half of one plane on each side, and a face that ends in a whole plane can have very different values.", "The cut breaks 24.9 Ba–O (2.62 to 3.06 Å) bonds per nm², for the two new faces together.", "The slab is bare and stoichiometric. A learned potential (PET-OMat) chose its cut and starting positions, from which r²SCAN relaxed it, with its middle held. A reconstruction may have been missed.", "The remaining notes are on the crystal's structure and ground state.", "The gap in r²SCAN is typically 20 to 30% too narrow, by our tests."], "caution": "Some of these results are doubtful; see the notes after them.", "structure": {"cell": {"a": 12.982, "c": 9.627}, "sites": [["Ba", "18f", 0.0371, 0.4678, 0.3092], ["Sr", "3a", 0, 0, 0], ["Zr", "3b", 0, 0, 0.5], ["B", "18f", 0.0596, 0.1925, 0.2433], ["O", "18f", 0.0092, 0.2575, 0.1995], ["O", "18f", 0.0377, 0.8692, 0.1605], ["O", "18f", 0.0423, 0.1517, 0.3822]], "relaxed_in": "r²SCAN", "starting_structure": "a calculated one from the Materials Cloud three-dimensional crystals database, as copied in the data set Massive Atomic Diversity", "slab": {"atoms": 96, "thickness_A": 19.5, "surface_cell": {"a": 8.15, "b": 9.63, "gamma": 66.8}}}, "values": {"surface_energy_J_per_m2": 0.77, "ionisation_energy_eV": 3.89, "electron_affinity_eV": -0.8, "ionisation_energy_hse06_eV": 4.67, "electron_affinity_hse06_eV": -1.21, "filled_surface_states_above_valence_top_eV": 0.28, "tensile_surface_stress_averaged_over_directions_N_per_m": 0.6, "outer_atoms_move_out_from_slab_middle_A": {"Ba": -0.2, "O": -0.09}}, "ground_state": {"method": "r²SCAN", "program": "dft", "energy_above_hull_meV_per_atom": 0, "magnetic_order": "none"}, "notes_on_the_results": {"notes": ["Relaxing moves Ba atoms by up to 1.4 Å, so the values are of a face that has rearranged, and may no longer end as it was cut.", "The slab's lowest empty level lies 1.2 eV below the crystal's conduction band. It isn't counted as a state of the face, since it is bound by under 0.7 eV, if at all, and so probably spreads into the vacuum."]}, "run_times": {"this_property": ["The learned potential PET-OMat, first guess at the structure, which DFT may not use (32 atoms): 10 s on 4 vCPUs (AMD EPYC).", "The learned potential PET-OMat, screening and relaxations of candidate slabs, 4 runs: from 3.0 min (at most 128 atoms, 1 face) to 19 min (at most 128 atoms, 13 faces) on 16 vCPUs, summing to 37 min.", "r²SCAN single point, 12 runs: from 19 s (64 atoms, 9 k-points, cell with vacuum) to 7.4 min (160 atoms, 36 k-points, cell with vacuum) on 16 vCPUs, summing to 24 min.", "r²SCAN single point, 5 runs: from 19 s (32 atoms, 36 k-points) to 2.5 min (64 atoms, 4 k-points, cell with vacuum) on 4 vCPUs, summing to 4.8 min.", "r²SCAN single point (160 atoms, 36 k-points, cell with vacuum): 24 s on one H100 GPU.", "r²SCAN relaxation in a fixed cell, 4 runs (4 k-points, cell with vacuum): from 60 s (64 atoms, 7 steps) to 3.6 min (160 atoms, 8 steps) on 16 vCPUs (Intel Xeon), summing to 8.1 min.", "r²SCAN relaxation in a fixed cell (64 atoms, 4 k-points, cell with vacuum, 7 steps): 56 s on 4 vCPUs (Intel Xeon 6975P-C).", "r²SCAN relaxation in a fixed cell (96 atoms, 4 k-points, cell with vacuum, 7 steps): 6 s on one H100 GPU.", "r²SCAN single point with band energies, 3 runs (9 k-points, cell with vacuum): from 92 s (96 atoms, bands at 20 k-points) to 7.1 min (160 atoms, bands at 14 k-points) on 16 vCPUs, summing to 11 min.", "r²SCAN single point with band energies (32 atoms, 3×3×3 k-mesh, bands at 1 k-point): 8 s on 4 vCPUs (AMD EPYC 9R45).", "HSE06 single point with band energies (32 atoms, 3×3×3 k-mesh, bands at 2 k-points): 29 s on 16 vCPUs (AMD EPYC).", "HSE06 single point, 3 runs (4 k-points, cell with vacuum): from 49 s (64 atoms) to 5.4 min (96 atoms) on 16 vCPUs, summing to 8.1 min.", "Together these used 24 vCPU-hours and 29 s of an H100.", "These runs were for 4 cuts of its faces together."]}}